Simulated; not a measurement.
{"formula": "Sc4NiIrCu2", "space_group": "R-3m", "property": "plasma frequency and Fermi velocity", "method": {"name": "r²SCAN", "program": "The DFT code and BoltzTraP2 26.3.1", "known_error": "In our tests on 28 metals, its plasma frequencies missed the measured ones by 13% in the median and were mostly too high, most of all in the magnets Fe and FeSn, at 1.7 and 2.6 times the measured."}, "notes": ["BoltzTraP2 interpolated the bands from 396 irreducible k-points. The sums over the Fermi surface are at 300 K, without spin–orbit coupling. The plasma frequency is Drude's, unscreened. All electrons are taken to have one mean free path λ, which isn't calculated. Correlations that make electrons heavier are left out."], "structure": {"cell": {"a": 4.535, "c": 22.247}, "sites": [["Sc", "6c", 0, 0, 0.1242], ["Sc", "6c", 0, 0, 0.3743], ["Ni", "3a", 0, 0, 0], ["Ir", "3b", 0, 0, 0.5], ["Cu", "6c", 0, 0, 0.2489]], "relaxed_in": "r²SCAN", "starting_structure": "a calculated one from the Alexandria database"}, "values": {"plasma_frequency_eV": 4.6, "rms_fermi_velocity_1e5_m_per_s": 4.89, "resistivity_times_mean_free_path_1e-16_ohm_m2": 12.0, "lowest_plasma_frequency_eV": 4.52, "highest_plasma_frequency_eV": 4.75, "resistivity_times_mean_free_path_along_best_axis_1e-16_ohm_m2": 11.4, "resistivity_times_mean_free_path_along_worst_axis_1e-16_ohm_m2": 12.3}, "ground_state": {"method": "r²SCAN", "program": "dft", "energy_above_hull_meV_per_atom": 6, "magnetic_order": "none"}, "notes_on_the_results": {"notes": ["The plasma frequency is 4.52 eV in the ab plane and 4.75 along c, with a root mean square of 4.60. On their own k-mesh, these sums have 0.56 states per eV and atom at the Fermi level.", "The resistivity times λ is 12.3 × 10⁻¹⁶ Ω m² in the ab plane and 11.4 along c, with a harmonic mean of 12.0."]}, "run_times": {"this_property": ["r²SCAN single point with band energies (8 atoms, 392 k-points, bands at 58 k-points): 14 s on 4 vCPUs (AMD EPYC).", "r²SCAN single point with band energies, 4 runs (8 atoms, 392 k-points): from 9 s (bands at 169 k-points) to 14 s (bands at 396 k-points) on 16 vCPUs (AMD EPYC), summing to 48 s.", "BoltzTraP2, band interpolation and Boltzmann transport, 3 runs (8 atoms, 5 bands): from 5 s (58 irreducible k-points) to 6 s (396 irreducible k-points) on 4 vCPUs (AMD EPYC), summing to 17 s.", "Together these used 15 vCPU-minutes."]}}